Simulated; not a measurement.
{"formula": "Li6Sr3Ta2O11", "space_group": "Pmma", "property": "electric field gradients and quadrupole couplings", "method": {"name": "r²SCAN", "program": "dft", "known_error": "In our tests on 74 crystals, 83 quadrupole couplings of various elements lay typically 10% from the measured ones, and within 25% four times in five, though small ones can be far off."}, "notes": ["The gradients are for atoms at rest. Vzz is the tensor's principal value of largest size. A coupling is the size of eQVzz/h, for the isotope's tabulated quadrupole moment Q (Stone, IAEA, INDC(NDS)-0833, 2021). A site's number counts its element's sites in the structure's order.", "Spin–orbit coupling is left out, which can move the gradients at and beside Ta. In our tests it moved some heavy elements' by next to nothing, and Bi's in Bi₂Se₃ by over half.", "The remaining notes are on the crystal's structure and ground state.", "In a wide-gap oxide of Ti, V, Nb, Ta, Mo or W, the gap in r²SCAN is typically 0 to 15% below the measured edge of absorption, by our tests."], "caution": "Some of these results are doubtful; see the notes after them.", "values": {"sites": {"Li1": {"Vzz_1e21_V_per_m2": -0.079, "asymmetry": 0.72, "Vzz_axis": "along b", "isotope": "7Li", "quadrupole_coupling_size_MHz": 0.076, "highest_NQR_line_MHz": 0.041}, "Li2": {"Vzz_1e21_V_per_m2": 0.187, "asymmetry": 0.27, "Vzz_axis": "at 41° to its shortest bond (to O)", "isotope": "7Li", "quadrupole_coupling_size_MHz": 0.181, "highest_NQR_line_MHz": 0.092}, "Li3": {"Vzz_1e21_V_per_m2": -0.105, "asymmetry": 0.58, "Vzz_axis": "towards a neighbouring O", "isotope": "7Li", "quadrupole_coupling_size_MHz": 0.102, "highest_NQR_line_MHz": 0.054}, "Sr1": {"Vzz_1e21_V_per_m2": -6.43, "asymmetry": 0.53, "isotope": "87Sr", "quadrupole_coupling_size_MHz": 47.4, "highest_NQR_line_MHz": 7.72}, "Sr2": {"Vzz_1e21_V_per_m2": 3.22, "asymmetry": 0.52, "isotope": "87Sr", "quadrupole_coupling_size_MHz": 23.8, "highest_NQR_line_MHz": 3.87}, "Ta1": {"Vzz_1e21_V_per_m2": 9.26, "asymmetry": 0.93, "isotope": "181Ta", "quadrupole_coupling_size_MHz": 710, "highest_NQR_line_MHz": 138}, "Ta2": {"Vzz_1e21_V_per_m2": -21.3, "asymmetry": 0.45, "isotope": "181Ta", "quadrupole_coupling_size_MHz": 1635, "highest_NQR_line_MHz": 343}, "O1": {"Vzz_1e21_V_per_m2": -2.69, "asymmetry": 0.34, "isotope": "17O", "quadrupole_coupling_size_MHz": 1.66, "highest_NQR_line_MHz": 0.488}, "O2": {"Vzz_1e21_V_per_m2": 1.17, "asymmetry": 0.96, "isotope": "17O", "quadrupole_coupling_size_MHz": 0.722, "highest_NQR_line_MHz": 0.192}, "O3": {"Vzz_1e21_V_per_m2": -1.34, "asymmetry": 0.83, "isotope": "17O", "quadrupole_coupling_size_MHz": 0.828, "highest_NQR_line_MHz": 0.225}, "O4": {"Vzz_1e21_V_per_m2": -1.9, "asymmetry": 0.82, "isotope": "17O", "quadrupole_coupling_size_MHz": 1.17, "highest_NQR_line_MHz": 0.32}, "O5": {"Vzz_1e21_V_per_m2": -0.55, "asymmetry": 0.72, "isotope": "17O", "quadrupole_coupling_size_MHz": 0.342, "highest_NQR_line_MHz": 0.095}}}, "structure": {"cell": {"a": 10.566, "b": 8.329, "c": 5.816}, "sites": [["Li", "4g", 0, 0.3561, 0], ["Li", "4k", 0.25, 0.1457, 0.15], ["Li", "4k", 0.25, 0.315, 0.7813], ["Sr", "2e", 0.25, 0, 0.6166], ["Sr", "4h", 0, 0.2633, 0.5], ["Ta", "2a", 0, 0, 0], ["Ta", "2f", 0.25, 0.5, 0.2616], ["O", "2f", 0.25, 0.5, 0.9414], ["O", "4i", 0.1071, 0, 0.2813], ["O", "4j", 0.061, 0.5, 0.2511], ["O", "4k", 0.25, 0.3014, 0.4297], ["O", "8l", 0.1105, 0.1739, 0.8684]], "relaxed_in": "r²SCAN", "starting_structure": "a measured one from the Crystallography Open Database"}, "ground_state": {"method": "r²SCAN", "program": "dft", "energy_above_hull_meV_per_atom": 0, "magnetic_order": "none"}, "notes_on_the_results": {"notes": ["Where the asymmetry is near 1, Vzz's sign and axis say little."]}, "run_times": {"this_property": ["r²SCAN single point with electric field gradients (44 atoms, 90 k-points): 15 s on 16 vCPUs (AMD EPYC)."]}}